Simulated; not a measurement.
{"formula": "RuIr6Cu", "space_group": "P4/mmm", "property": "plasma frequency and Fermi velocity", "method": {"name": "r²SCAN", "program": "The DFT code and BoltzTraP2 26.3.1", "known_error": "In our tests on 28 metals, its plasma frequencies missed the measured ones by 13% in the median and were mostly too high, most of all in the magnets Fe and FeSn, at 1.7 and 2.6 times the measured."}, "notes": ["BoltzTraP2 interpolated the bands from 1105 irreducible k-points. The sums over the Fermi surface are at 300 K, without spin–orbit coupling. The plasma frequency is Drude's, unscreened. All electrons are taken to have one mean free path λ, which isn't calculated. Correlations that make electrons heavier are left out."], "values": {"plasma_frequency_eV": 5.66, "rms_fermi_velocity_1e5_m_per_s": 3.88, "resistivity_times_mean_free_path_1e-16_ohm_m2": 6.92, "lowest_plasma_frequency_eV": 4.71, "highest_plasma_frequency_eV": 6.07, "resistivity_times_mean_free_path_along_best_axis_1e-16_ohm_m2": 6.06, "resistivity_times_mean_free_path_along_worst_axis_1e-16_ohm_m2": 9.66}, "structure": {"cell": {"a": 3.817, "c": 7.615}, "sites": [["Ru", "1a", 0, 0, 0], ["Ir", "1c", 0.5, 0.5, 0], ["Ir", "1d", 0.5, 0.5, 0.5], ["Ir", "4i", 0, 0.5, 0.2479], ["Cu", "1b", 0, 0, 0.5]], "relaxed_in": "r²SCAN", "starting_structure": "a calculated one from the Alexandria database"}, "ground_state": {"method": "r²SCAN", "program": "dft", "energy_above_hull_meV_per_atom": 70, "magnetic_order": "none"}, "notes_on_the_results": {"notes": ["The plasma frequency is 6.07 eV in the ab plane and 4.71 along c, with a root mean square of 5.66. On their own k-mesh, these sums have 1.13 states per eV and atom at the Fermi level.", "The resistivity times λ is 6.06 × 10⁻¹⁶ Ω m² in the ab plane and 9.66 along c, with a harmonic mean of 6.92."]}, "run_times": {"this_property": ["r²SCAN single point with band energies, 2 runs (8 atoms, 384 k-points): 17 s (bands at 75 k-points) and 33 s (bands at 175 k-points) on 4 vCPUs (Intel Xeon).", "r²SCAN single point with band energies, 5 runs (8 atoms, 384 k-points): from 7 s (bands at 440 k-points) to 16 s (bands at 320 k-points) on 16 vCPUs, summing to 49 s.", "BoltzTraP2, band interpolation and Boltzmann transport, 4 runs (8 atoms, 10 bands): from 9 s (175 irreducible k-points) to 21 s (1,105 irreducible k-points) on 4 vCPUs (AMD EPYC), summing to 52 s.", "Together these used 20 vCPU-minutes."]}}